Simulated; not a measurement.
{"formula": "NiTiO3", "space_group": "R-3", "property": "the electronic and static permittivities, Born charges and optical vibrations at Γ", "method": {"name": "the dielectric response, starting from the crystal as relaxed in BLYP", "program": "our DFT code", "run_in": "BLYP", "as_run": ["Our DFT code calculated the response to a field and the vibrations at Γ by perturbation theory in BLYP, for the relaxed crystal, in its magnetic order."], "by_quantity": ["birefringence: BLYP, of the electrons alone, at long wavelengths; in size", "refractive index: BLYP, of the electrons alone, at long wavelengths"], "in_general": "Perturbation theory gives the electronic permittivity and, except in most magnets, the Born charges. Where it can't take the ground state's functional, another stands in. Harmonic vibrations give the ions' part. Against measurements, r²SCAN's electronic permittivity was typically 5% off (HSE06's 2%), at worst 31% high or 66% low, and the top frequency 3%. Across 120 crystals, r²SCAN's static permittivity was typically 4% off below 20, and 21% above. Our DFT code gives the electrons' response and force constants. A repeat uses VASP. Our own scripts take slopes where runs give only forces or Berry phases, impose symmetry and sum rules, find the modes, and apply Gonze and Lee's formulas.", "caveats": ["In our tests r²SCAN's ε∞ was 7% above measurement in GaAs, but 29% in Cu₂O, whose band edge has d states."]}, "notes": ["Our DFT code calculated the response to a field and the vibrations at Γ by perturbation theory in BLYP, for the relaxed crystal, in its magnetic order."], "caution": "Some of these results are doubtful; see the notes after them.", "structure": {"cell": {"a": 5.107, "c": 14.04}, "sites": [["Ni", "6c", 0, 0, 0.1514], ["Ti", "6c", 0, 0, 0.3581], ["O", "18f", 0.0147, 0.6986, 0.2529]], "relaxed_in": "BLYP", "starting_structure": "a measured one from the Crystallography Open Database"}, "values": {"electronic_permittivity": 7.95, "static_permittivity": 24.1, "refractive_index": 2.82, "birefringence": 0.161, "lowest_optical_vibration_at_Γ_in_cm⁻¹": 173, "highest_vibration_at_Γ_without_the_longitudinal_shift_in_cm⁻¹": 639, "highest_vibration_at_Γ_with_the_longitudinal_shift_in_cm⁻¹": 674}, "notes_on_the_results": {"notes": ["Electronic permittivity ε∞, with the ions held: 8.25 in the plane of a and b and 7.35 along c, with a mean of 7.95. Well below the gap and above the vibrations, the mean gives a refractive index of 2.820, and the birefringence is 0.161, with the lower index for a field along c. In BLYP, whose gaps are usually too narrow, the least direct gap is only 1.31 eV, so the index and the figures that follow from it may be too large. In our tests r²SCAN's ε∞ was 7% above measurement in GaAs, but 29% in Cu₂O, whose band edge has d states.", "Born charges in e, as means over directions: Ni +2.16, Ti +5.30 (principal values +4.09, +5.90 and +5.90), O −2.48 (principal values −3.84, −2.35 and −1.26).", "Static permittivity, with the ions free and the cell held: 27.4 in the plane of a and b and 17.4 along c, with a mean of 24.1. Of the 16.1 that the ions add to the mean, 7.66 comes from the vibration at 270 cm⁻¹ (kinetic energy 77% O and 20% Ni), 2.61 from that at 499 cm⁻¹ (85% O and 15% Ti) and 1.75 from that at 259 cm⁻¹ (56% Ni and 39% O). The lowest vibration that adds 0.1 or more is at 209 cm⁻¹ (46% Ti, 41% Ni and 13% O), and adds 1.08. The polar vibrations' mean frequency, weighted by what each adds and taken over inverse squares, is 295 cm⁻¹.", "Optical vibrations at Γ, without the longitudinal shift, run from 173 to 639 cm⁻¹, and number 27. The lowest one's kinetic energy is 84% Ni and 15% Ti, and the highest one's 98% O. With the field that a long polar wave brings, the highest frequency in any direction is 674 cm⁻¹, and that vibration's kinetic energy is 84% O and 16% Ti."], "on_the_method": {"caveats": ["In BLYP, whose gaps are usually too narrow, the least direct gap is only 1.31 eV, so the index and the figures that follow from it may be too large."]}}, "run_times": {"this_calculation": ["Our DFT code, BLYP DFPT Γ-point phonons, permittivity and Born charges with their ground state (10 atoms, 6×6×6 k-mesh, 6×6×6 k-mesh for the field's response in a reduced basis, spin-polarised): 4.5 min on 16 vCPUs (Intel Xeon)."]}}